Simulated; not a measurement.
{"formula": "Ba2Sr6Au", "space_group": "Fm-3m", "property": "Bader charges", "method": {"name": "r²SCAN, with Bader's analysis of the density", "program": "our DFT code", "known_error": "In our tests on over 100 crystals, our DFT code's and VASP's mean charges of an element differed by 0.01 e in the median, and by about 0.3 e at most, in perchlorates, where our DFT code's match a calculation with all the electrons."}, "notes": ["A Bader charge is not an oxidation state: in a salt it's usually smaller, and in an alloy it also counts how the atoms share the space.", "Our own script averages the atoms' charges, and gives any maximum of the density on a bond between two like atoms of a non-metal or metalloid to those atoms.", "The values leave out spin–orbit coupling.", "The remaining notes are on the crystal's structure and ground state.", "r²SCAN can give a metal moments that are too large, or that the real one lacks, and can choose the wrong order."], "caution": "Some of these results are doubtful; see the notes after them.", "structure": {"cell": {"a": 12.507}, "sites": [["Ba", "8c", 0.25, 0.25, 0.25], ["Sr", "24e", 0.2488, 0, 0], ["Au", "4a", 0, 0, 0]], "relaxed_in": "r²SCAN", "starting_structure": "a calculated one from the Alexandria database"}, "values": {"mean_charges_e": null}, "ground_state": {"method": "r²SCAN", "program": "our DFT code", "energy_above_hull_meV_per_atom": 0, "magnetic_order": "ferromagnetic"}, "notes_on_the_results": {"notes": ["A run for this analysis departs from the ground state's: a moment differs by 0.23 μB. So one of the two isn't converged, or they are in different states. For that reason its figures, which follow, don't count as the crystal's values.", "Bader charges, in e, as each element's mean: Ba +0.47, Sr +0.28 and Au −2.64.", "The atoms' regions have mean volumes, in Å³, of: Ba 54.1, Sr 52.6 and Au 65.5."]}, "run_times": {"this_property": ["Our DFT code, r²SCAN single point with Bader charges, 2 runs (9 atoms, 6×6×6 k-mesh, spin-polarised): 2.7 to 3.1 min each on 4 vCPUs (AMD EPYC)."]}}